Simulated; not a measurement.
{"series": "surface segregation, as the dopant changes (its sublattice: cation sites; crystal: GaAs; face: (001)-c(4×4)β; cover: none)", "what_changes": "the dopant", "about": "These values are gathered from the members' own records, and the series may have further members that aren't given here. A pair of members is compared in the methods that have both. The methods disagree on it if two put it in opposite orders, each by more than any stated margin, and it's otherwise too close to tell if one is within that margin. Signs are counted likewise. A percentage is null where the mean size is within the margin. Agreement between methods doesn't show that they're right.", "quantities": [{"quantity": "the segregation energy from a deep layer to the lowest site in the outermost layer of the atoms that it replaces, with any cover left in place, in eV", "methods_and_checks": ["Plane-wave PAW DFT on slabs in the DFT code, with no zero-point terms. The structures were relaxed with r²SCAN+rVV10, and any other method is a single point on those. This sort of step missed our check against measurements. Against 6 measured segregation enthalpies on Si(001) and Ge(001), r²SCAN+rVV10 was off by 0.29 eV on average (53% of their mean size), and too low in 4. On the same structures the error was 0.30 eV (53%) in HSE06-D3(BJ), 0.26 eV (47%) in rev-vdW-DF2, 0.28 eV (51%) in RPBE. Of 9 differences over 0.3 eV between those cases, r²SCAN+rVV10 had the right sign in 8, and was off by 0.39 eV (72%) on average. The references are all one laboratory's, from growth that may not have reached equilibrium, and no compound was checked. RPBE has no dispersion term, so can put a state that dispersion binds, as it does a large adsorbed molecule, far too high. The methods' agreement is therefore also counted without it. "], "members": [{"member": "Al", "r²SCAN+rVV10": 0.02, "HSE06-D3(BJ)": 0.02, "rev-vdW-DF2": 0.05, "RPBE": 0.06, "ωB97M-V": 0.01}, {"member": "B", "r²SCAN+rVV10": -0.77, "HSE06-D3(BJ)": -0.85, "rev-vdW-DF2": -0.7, "RPBE": -0.72, "ωB97M-V": -0.89}, {"member": "Be", "note": "Its own record lists a doubt.", "r²SCAN+rVV10": -0.19, "HSE06-D3(BJ)": -0.34, "rev-vdW-DF2": -0.05, "RPBE": -0.03}, {"member": "Cd", "note": "Its own record lists a doubt.", "r²SCAN+rVV10": -0.46, "HSE06-D3(BJ)": -0.67, "rev-vdW-DF2": -0.2, "RPBE": -0.21}, {"member": "Ge", "r²SCAN+rVV10": -0.68, "HSE06-D3(BJ)": -0.79, "rev-vdW-DF2": -0.51, "RPBE": -0.5}, {"member": "In", "r²SCAN+rVV10": -0.26, "HSE06-D3(BJ)": -0.25, "rev-vdW-DF2": -0.22, "RPBE": -0.22, "ωB97M-V": -0.26}, {"member": "Mg", "note": "Its own record lists a doubt.", "r²SCAN+rVV10": -0.48, "HSE06-D3(BJ)": -0.7, "rev-vdW-DF2": -0.19, "RPBE": -0.17}, {"member": "Si", "note": "The program warned of one of its states in HSE06-D3(BJ).", "r²SCAN+rVV10": -0.82, "HSE06-D3(BJ)": -0.91, "rev-vdW-DF2": -0.67, "RPBE": -0.69}, {"member": "Sn", "note": "The program warned of one of its states in HSE06-D3(BJ).", "r²SCAN+rVV10": -0.7, "HSE06-D3(BJ)": -0.77, "rev-vdW-DF2": -0.56, "RPBE": -0.57}, {"member": "Zn", "note": "Its own record lists a doubt.", "r²SCAN+rVV10": -0.25, "HSE06-D3(BJ)": -0.48, "rev-vdW-DF2": 0.0, "RPBE": -0.01}], "agreement": {"margin": 0.03, "all methods but RPBE": {"on_each_member's_sign": {"agree": 8, "disagree": 0, "too_close_to_tell": 2}, "on_each_pair's_order": {"agree": 37, "disagree": 3, "too_close_to_tell": 5}}, "all methods": {"on_each_member's_sign": {"agree": 7, "disagree": 0, "too_close_to_tell": 3}, "on_each_pair's_order": {"agree": 37, "disagree": 4, "too_close_to_tell": 4}}, "HSE06-D3(BJ) against r²SCAN+rVV10": {"on_each_member's_sign": {"agree": 9, "disagree": 0, "too_close_to_tell": 1}, "on_each_pair's_order": {"agree": 41, "disagree": 1, "too_close_to_tell": 3}, "mean_difference": -0.115, "mean_absolute_difference_as_percent_of_the_mean_size": 25.3, "mean_absolute_difference_in_changes_between_members_as_percent_of_their_mean_size": 30.6}, "rev-vdW-DF2 against r²SCAN+rVV10": {"on_each_member's_sign": {"agree": 8, "disagree": 0, "too_close_to_tell": 2}, "on_each_pair's_order": {"agree": 38, "disagree": 1, "too_close_to_tell": 6}, "mean_difference": 0.154, "mean_absolute_difference_as_percent_of_the_mean_size": 33.3, "mean_absolute_difference_in_changes_between_members_as_percent_of_their_mean_size": 32.2}, "ωB97M-V against r²SCAN+rVV10": {"on_each_member's_sign": {"agree": 2, "disagree": 0, "too_close_to_tell": 1}, "on_each_pair's_order": {"agree": 3, "disagree": 0}, "mean_difference": -0.0433, "mean_absolute_difference_as_percent_of_the_mean_size": 12.4, "mean_absolute_difference_in_changes_between_members_as_percent_of_their_mean_size": 15.2}, "RPBE against r²SCAN+rVV10": {"on_each_member's_sign": {"agree": 7, "disagree": 0, "too_close_to_tell": 3}, "on_each_pair's_order": {"agree": 38, "disagree": 1, "too_close_to_tell": 6}, "mean_difference": 0.153, "mean_absolute_difference_as_percent_of_the_mean_size": 33.0, "mean_absolute_difference_in_changes_between_members_as_percent_of_their_mean_size": 33.2}}}, {"quantity": "the segregation energy from a deep layer to the lowest site in the second outermost layer of the atoms that it replaces, with any cover left in place, in eV", "methods_and_checks": ["Plane-wave PAW DFT on slabs in the DFT code, with no zero-point terms. The structures were relaxed with r²SCAN+rVV10, and any other method is a single point on those. This sort of step missed our check against measurements. Against 6 measured segregation enthalpies on Si(001) and Ge(001), r²SCAN+rVV10 was off by 0.29 eV on average (53% of their mean size), and too low in 4. On the same structures the error was 0.30 eV (53%) in HSE06-D3(BJ), 0.26 eV (47%) in rev-vdW-DF2, 0.28 eV (51%) in RPBE. Of 9 differences over 0.3 eV between those cases, r²SCAN+rVV10 had the right sign in 8, and was off by 0.39 eV (72%) on average. The references are all one laboratory's, from growth that may not have reached equilibrium, and no compound was checked. RPBE has no dispersion term, so can put a state that dispersion binds, as it does a large adsorbed molecule, far too high. The methods' agreement is therefore also counted without it. "], "members": [{"member": "Al", "r²SCAN+rVV10": -0.01, "HSE06-D3(BJ)": -0.01, "rev-vdW-DF2": 0.0, "RPBE": 0.0, "ωB97M-V": -0.01}, {"member": "B", "r²SCAN+rVV10": -0.07, "HSE06-D3(BJ)": -0.08, "rev-vdW-DF2": -0.07, "RPBE": -0.08, "ωB97M-V": -0.08}, {"member": "Be", "note": "Its own record lists a doubt. The program warned of one of its states in HSE06-D3(BJ).", "r²SCAN+rVV10": 0.03, "HSE06-D3(BJ)": -0.02, "rev-vdW-DF2": 0.11, "RPBE": 0.14}, {"member": "Cd", "note": "Its own record lists a doubt.", "r²SCAN+rVV10": -0.08, "HSE06-D3(BJ)": -0.13, "rev-vdW-DF2": 0.0, "RPBE": 0.04}, {"member": "Ge", "r²SCAN+rVV10": -0.23, "HSE06-D3(BJ)": -0.3, "rev-vdW-DF2": -0.13, "RPBE": -0.12}, {"member": "In", "r²SCAN+rVV10": -0.05, "HSE06-D3(BJ)": -0.04, "rev-vdW-DF2": -0.03, "RPBE": -0.03, "ωB97M-V": -0.05}, {"member": "Mg", "note": "Its own record lists a doubt. The program warned of one of its states in HSE06-D3(BJ).", "r²SCAN+rVV10": -0.08, "HSE06-D3(BJ)": -0.15, "rev-vdW-DF2": 0.01, "RPBE": 0.05}, {"member": "Si", "note": "The program warned of one of its states in HSE06-D3(BJ).", "r²SCAN+rVV10": -0.32, "HSE06-D3(BJ)": -0.37, "rev-vdW-DF2": -0.26, "RPBE": -0.26}, {"member": "Sn", "note": "The program warned of one of its states in HSE06-D3(BJ).", "r²SCAN+rVV10": -0.32, "HSE06-D3(BJ)": -0.37, "rev-vdW-DF2": -0.24, "RPBE": -0.25}, {"member": "Zn", "note": "Its own record lists a doubt. The program warned of one of its states in HSE06-D3(BJ).", "r²SCAN+rVV10": -0.02, "HSE06-D3(BJ)": -0.08, "rev-vdW-DF2": 0.08, "RPBE": 0.12}], "agreement": {"margin": 0.03, "all methods but RPBE": {"on_each_member's_sign": {"agree": 4, "disagree": 1, "too_close_to_tell": 5}, "on_each_pair's_order": {"agree": 29, "disagree": 5, "too_close_to_tell": 11}}, "all methods": {"on_each_member's_sign": {"agree": 4, "disagree": 3, "too_close_to_tell": 3}, "on_each_pair's_order": {"agree": 29, "disagree": 8, "too_close_to_tell": 8}}, "HSE06-D3(BJ) against r²SCAN+rVV10": {"on_each_member's_sign": {"agree": 7, "disagree": 0, "too_close_to_tell": 3}, "on_each_pair's_order": {"agree": 32, "disagree": 0, "too_close_to_tell": 13}, "mean_difference": -0.04, "mean_absolute_difference_as_percent_of_the_mean_size": 34.7, "mean_absolute_difference_in_changes_between_members_as_percent_of_their_mean_size": 22.6}, "rev-vdW-DF2 against r²SCAN+rVV10": {"on_each_member's_sign": {"agree": 4, "disagree": 0, "too_close_to_tell": 6}, "on_each_pair's_order": {"agree": 32, "disagree": 0, "too_close_to_tell": 13}, "mean_difference": 0.062, "mean_absolute_difference_as_percent_of_the_mean_size": 51.2, "mean_absolute_difference_in_changes_between_members_as_percent_of_their_mean_size": 30.0}, "ωB97M-V against r²SCAN+rVV10": {"on_each_member's_sign": {"agree": 2, "disagree": 0, "too_close_to_tell": 1}, "on_each_pair's_order": {"agree": 2, "disagree": 0, "too_close_to_tell": 1}, "mean_difference": -0.00333, "mean_absolute_difference_as_percent_of_the_mean_size": 7.7, "mean_absolute_difference_in_changes_between_members_as_percent_of_their_mean_size": 16.7}, "RPBE against r²SCAN+rVV10": {"on_each_member's_sign": {"agree": 4, "disagree": 2, "too_close_to_tell": 4}, "on_each_pair's_order": {"agree": 32, "disagree": 2, "too_close_to_tell": 11}, "mean_difference": 0.076, "mean_absolute_difference_as_percent_of_the_mean_size": 64.5, "mean_absolute_difference_in_changes_between_members_as_percent_of_their_mean_size": 44.5}}}]}